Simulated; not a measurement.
{"material": "amorphous SiO₂/largely crystalline HfO₂ with an oxide layer of 50% Be and 50% Ra", "family": "dipole layers between amorphous silica and largely crystalline hafnia", "design": {"dopant": "Ra", "codopant": "Be", "share": 50}, "added_cations_1e14_per_cm2": {"Be": 3.63, "Ra": 3.63}, "method": "Learned potentials made this structure. NEP89 quenched the two films, and PET-MAD relaxed them, and then, with every mass set to 25 u, melted the middle of the stack at 5000 K, held it at 3200 K for 4.5 ps, cooled it to 1400 K in 9 ps and then to 100 K, and relaxed it. r²SCAN at 500 eV (PAW, Γ point, dipole correction) then relaxed it for up to 12 steps, towards 0.12 eV/Å. Atoms tagged 0 stayed where the potentials put them, and those tagged 2 moved as one body. The undoped stacks' and crystalline oxides' values were calculated beforehand in the DFT code, with the same PAW files. A threshold shift is the vacuum step of a blank, which is the same stack with a layer of HfO₂, less this stack's.", "check_against_measurements": "This method missed its check: for six elements, differences between mean shifts were 0.32 V off, where 0.25 was allowed and predicting no change gives 0.44. That supports a large change's direction, and not its size. The other quantities are unchecked. No measured shift was compared for Be. No measured shift was compared for Ra.", "limits": "There is no silicon channel, gate metal or fixed charge, and the layer was put at the interface by hand. The potentials have no explicit long-range electrostatics. PET-MAD's energies favour large dipoles more than r²SCAN's do, so it probably exaggerates differences between layers. The slab's free faces can set its gap. The melt's height is fixed by an assumed volume for each oxide, which the added thickness mostly repeats.", "note": "This is one small glass. Its step scatters from glass to glass by 0.6 to 1.2 V, depending on the layer, so only the mean of many is a prediction. A state's shares are as the DFT code divides it among the atoms, and another division would give other shares.", "zero_of_the_shifts": "The blank only adds HfO₂ to HfO₂, which should shift nothing, yet its vacuum step lies 0.26 ± 0.05 V from that of the stack with no layer, for an unknown cause. So the zero of these shifts is unsure by about that much, and those from the blank were mostly more negative than the measured ones.", "threshold_shift_of_all_cells_V": {"mean": -0.628, "standard_error": 0.077, "cells": 128, "mean_from_the_stack_with_no_layer": -0.363}, "r2SCAN": {"vacuum_step_hafnia_less_silica_eV": -2.141, "slab_gap_eV": 3.373, "highest_filled_state_shares": {"O": 0.94, "Si": 0.02, "Hf": 0.0, "Ra": 0.02, "Be": 0.01}, "lowest_empty_state_shares": {"O": 0.4, "Si": 0.0, "Hf": 0.59, "Ra": 0.0, "Be": 0.0}, "threshold_shift_V": 1.367, "largest_force_left_eV_per_angstrom": 0.056, "dopants": {"Be": {"effective_coordination_number": 3.02, "oxygen_bond_angstrom": 1.56, "share_of_its_oxygens_on_Si": 0.42, "share_of_its_oxygens_on_Hf": 0.58}, "Ra": {"effective_coordination_number": 5.8, "oxygen_bond_angstrom": 2.764, "share_of_its_oxygens_on_Si": 0.55, "share_of_its_oxygens_on_Hf": 0.5}}, "Si_O_Si_bridges": 44, "oxygens_on_one_Si": 8, "O_O_bonds": 0}, "structure_from_the_learned_potentials": {"cell_angstrom": [10.5, 10.5, 29.0], "elements": "O O O O O O Si O O O O Si O Si O O O O O O Si Si O O O Si O O Si Si O O Si O O O Si Si O O O Si O Si O Si O O O O O Si Si Si O O Si Si O Si O Si O Si O O O Si O O O Si O O O Hf O O O Hf Hf Hf O O O Hf Hf O O O O O O O O O O O Hf O O Hf O Hf O Hf O O Hf Hf O O Hf O O Hf Hf Hf O O O O O Hf Hf Hf O O O O O O Hf O O O Hf Hf O O Hf Hf O O Ra O O Be O Ra O Be O Ra Ra O Be Be O O", "tags": "1000110101101101010001000110101111010011010010111001100011011011001000101211222212112122121222211111122121122121211221122221211112122112111222121111111111111111", "positions_angstrom": [[10.27, 7.132, 10.631], [0.661, 9.747, 8.235], [6.392, 0.08, 5.971], [7.056, 6.276, 7.86], [9.247, 1.644, 12.002], [6.447, 4.349, 9.546], [3.548, 4.322, 8.482], [5.299, 2.264, 13.734], [1.014, 5.761, 5.612], [1.979, 9.229, 10.664], [8.388, 7.057, 12.532], [2.032, 4.522, 5.911], [5.854, 6.448, 11.022], [6.982, 9.246, 9.927], [0.21, 8.219, 6.117], [8.637, 2.184, 9.534], [8.786, 9.761, 6.96], [3.947, 5.191, 9.777], [6.623, 9.384, 8.385], [3.448, 2.837, 9.13], [7.683, 5.137, 8.791], [5.282, 7.796, 11.7], [4.848, 4.446, 7.513], [6.923, 8.059, 6.035], [3.56, 4.6, 5.26], [0.603, 6.185, 9.579], [5.202, 4.078, 11.889], [0.083, 6.417, 8.024], [1.568, 10.218, 9.495], [8.781, 2.547, 7.985], [7.904, 7.971, 10.078], [1.776, 5.009, 12.64], [2.212, 7.776, 11.283], [3.7, 7.628, 11.912], [0.452, 0.403, 5.857], [1.21, 2.562, 11.987], [10.4, 6.648, 6.414], [6.131, 1.59, 6.538], [0.71, 4.637, 10.124], [0.586, 0.025, 12.924], [1.228, 3.154, 5.462], [0.774, 4.181, 11.727], [7.602, 1.926, 7.097], [0.953, 1.858, 6.423], [2.05, 6.832, 9.965], [5.069, 4.354, 5.906], [8.513, 5.546, 10.103], [5.612, 9.072, 10.764], [6.662, 1.98, 11.363], [2.431, 1.623, 7.033], [10.278, 2.245, 7.478], [0.357, 1.193, 11.818], [8.072, 1.459, 10.834], [3.51, 1.493, 8.225], [5.62, 2.829, 5.586], [5.017, 1.381, 7.691], [8.702, 6.914, 10.957], [6.178, 2.943, 12.587], [8.871, 6.285, 5.927], [5.358, 4.986, 10.551], [0.606, 0.769, 10.283], [7.275, 6.494, 6.269], [7.523, 3.494, 13.276], [1.072, 9.109, 13.666], [2.263, 4.556, 7.523], [8.531, 4.134, 7.853], [7.909, 10.41, 10.52], [10.399, 9.663, 6.79], [6.222, 5.468, 5.514], [3.064, 0.186, 9.034], [1.311, 7.856, 12.65], [7.186, 9.444, 6.85], [8.78, 4.595, 18.904], [4.055, 10.29, 23.728], [3.625, 8.896, 18.855], [9.156, 8.994, 16.167], [9.291, 2.644, 21.727], [7.551, 7.85, 23.683], [7.557, 10.293, 23.731], [5.802, 3.891, 23.311], [5.722, 2.776, 19.554], [7.554, 1.233, 22.206], [0.502, 10.053, 16.64], [7.592, 2.015, 19.897], [4.052, 2.597, 23.678], [0.379, 0.129, 18.507], [4.057, 6.477, 22.205], [9.304, 0.113, 21.917], [0.446, 6.527, 20.033], [4.051, 5.04, 23.736], [2.447, 9.441, 14.435], [2.297, 2.637, 21.725], [0.557, 5.037, 23.74], [9.299, 7.891, 21.725], [5.806, 0.114, 21.913], [0.866, 3.903, 19.336], [7.739, 4.993, 16.116], [8.743, 0.321, 15.556], [2.317, 2.509, 19.647], [2.287, 1.017, 18.301], [3.747, 3.827, 19.28], [5.806, 9.142, 23.303], [5.8, 2.641, 21.722], [4.241, 5.42, 18.131], [7.552, 5.042, 23.74], [9.412, 2.896, 19.514], [7.809, 8.012, 15.054], [0.547, 2.595, 23.681], [9.301, 3.892, 23.315], [5.682, 8.089, 19.54], [5.806, 5.362, 21.921], [4.134, 1.392, 20.104], [7.554, 6.48, 22.21], [4.133, 6.686, 20.085], [7.539, 7.15, 19.895], [2.308, 9.139, 23.303], [0.558, 6.474, 22.208], [10.432, 1.461, 15.742], [4.06, 5.188, 16.253], [2.313, 7.886, 21.718], [7.546, 2.599, 23.683], [4.061, 7.848, 23.676], [9.305, 5.365, 21.928], [2.314, 7.691, 19.646], [4.054, 1.228, 22.203], [9.4, 7.943, 19.47], [0.767, 9.011, 19.626], [9.161, 7.187, 17.593], [0.456, 1.462, 20.131], [0.562, 7.845, 23.675], [9.95, 1.925, 17.713], [2.305, 5.359, 21.918], [9.305, 9.144, 23.308], [2.228, 6.124, 18.349], [9.065, 9.612, 18.412], [0.555, 10.286, 23.734], [7.592, 5.76, 17.824], [4.293, 0.248, 18.132], [6.091, 4.528, 18.645], [2.302, 0.111, 21.914], [0.553, 1.227, 22.208], [2.303, 3.891, 23.311], [3.998, 10.396, 16.232], [5.806, 7.89, 21.718], [3.132, 3.538, 14.268], [5.97, 7.995, 13.149], [5.72, 6.957, 17.853], [7.444, 7.772, 13.575], [5.381, 1.915, 17.827], [9.778, 5.781, 14.452], [1.863, 1.453, 15.282], [9.038, 3.124, 13.108], [9.729, 2.831, 14.548], [4.546, 7.842, 15.338], [7.0, 2.436, 15.788], [5.995, 9.812, 18.761], [1.058, 5.385, 19.113], [2.722, 0.155, 15.376], [9.777, 4.26, 12.315], [10.427, 8.515, 14.653]]}, "structure_after_r2SCAN": {"cell_angstrom": [10.5, 10.5, 29.0], "elements": "O O O O O O Si O O O O Si O Si O O O O O O Si Si O O O Si O O Si Si O O Si O O O Si Si O O O Si O Si O Si O O O O O Si Si Si O O Si Si O Si O Si O Si O O O Si O O O Si O O O Hf O O O Hf Hf Hf O O O Hf Hf O O O O O O O O O O O Hf O O Hf O Hf O Hf O O Hf Hf O O Hf O O Hf Hf Hf O O O O O Hf Hf Hf O O O O O O Hf O O O Hf Hf O O Hf Hf O O Ra O O Be O Ra O Be O Ra Ra O Be Be O O", "tags": "1000110101101101010001000110101111010011010010111001100011011011001000101211222212112122121222211111122121122121211221122221211112122112111222121111111111111111", "positions_angstrom": [[10.273, 7.14, 10.633], [0.661, 9.747, 8.235], [6.392, 0.08, 5.971], [7.056, 6.276, 7.86], [9.235, 1.72, 11.958], [6.439, 4.36, 9.541], [3.548, 4.322, 8.482], [5.289, 2.261, 13.69], [1.014, 5.761, 5.612], [1.934, 9.269, 10.682], [8.411, 7.099, 12.542], [2.032, 4.522, 5.911], [5.826, 6.451, 11.027], [6.994, 9.244, 9.925], [0.21, 8.219, 6.117], [8.617, 2.174, 9.519], [8.786, 9.761, 6.96], [3.931, 5.22, 9.755], [6.623, 9.384, 8.385], [3.448, 2.837, 9.13], [7.683, 5.137, 8.791], [5.275, 7.818, 11.686], [4.848, 4.446, 7.513], [6.923, 8.059, 6.035], [3.56, 4.6, 5.26], [0.621, 6.224, 9.57], [5.134, 4.056, 11.834], [0.083, 6.417, 8.024], [1.56, 10.246, 9.494], [8.781, 2.547, 7.985], [7.908, 7.966, 10.08], [1.735, 5.177, 12.552], [2.194, 7.82, 11.31], [3.692, 7.686, 11.933], [0.452, 0.403, 5.857], [1.195, 2.675, 11.962], [10.4, 6.648, 6.414], [6.131, 1.59, 6.538], [0.736, 4.669, 10.064], [0.569, 0.146, 12.87], [1.228, 3.154, 5.462], [0.758, 4.278, 11.678], [7.602, 1.926, 7.097], [0.953, 1.858, 6.423], [2.054, 6.892, 9.973], [5.069, 4.354, 5.906], [8.508, 5.558, 10.095], [5.603, 9.079, 10.729], [6.619, 1.946, 11.317], [2.431, 1.623, 7.033], [10.278, 2.245, 7.478], [0.345, 1.31, 11.764], [8.054, 1.459, 10.824], [3.51, 1.493, 8.225], [5.62, 2.829, 5.586], [5.017, 1.381, 7.691], [8.708, 6.911, 10.97], [6.134, 2.932, 12.523], [8.871, 6.285, 5.927], [5.338, 5.0, 10.532], [0.63, 0.855, 10.242], [7.275, 6.494, 6.269], [7.468, 3.577, 13.141], [1.078, 9.268, 13.635], [2.263, 4.556, 7.523], [8.531, 4.134, 7.853], [7.93, 10.401, 10.527], [10.399, 9.663, 6.79], [6.222, 5.468, 5.514], [3.064, 0.186, 9.034], [1.305, 7.956, 12.689], [7.186, 9.444, 6.85], [8.811, 4.935, 18.864], [4.084, 10.69, 23.659], [3.649, 9.178, 18.733], [9.136, 9.219, 16.077], [9.32, 3.043, 21.657], [7.58, 8.25, 23.613], [7.586, 10.692, 23.661], [5.831, 4.291, 23.241], [5.746, 3.087, 19.45], [7.583, 1.632, 22.136], [0.491, 10.31, 16.602], [7.621, 2.341, 19.877], [4.082, 2.997, 23.608], [0.37, 0.443, 18.431], [4.086, 6.877, 22.135], [9.333, 0.513, 21.847], [0.479, 6.852, 19.981], [4.081, 5.44, 23.667], [2.431, 9.64, 14.414], [2.326, 3.037, 21.656], [0.586, 5.437, 23.671], [9.328, 8.291, 21.656], [5.835, 0.514, 21.844], [0.888, 4.231, 19.247], [7.866, 5.226, 16.06], [8.727, 0.539, 15.479], [2.335, 2.843, 19.568], [2.298, 1.344, 18.245], [3.777, 4.127, 19.153], [5.836, 9.542, 23.233], [5.829, 3.04, 21.653], [4.278, 5.73, 18.018], [7.581, 5.442, 23.671], [9.43, 3.22, 19.41], [7.783, 8.213, 15.024], [0.576, 2.995, 23.612], [9.33, 4.292, 23.246], [5.708, 8.385, 19.446], [5.835, 5.761, 21.851], [4.143, 1.736, 20.052], [7.583, 6.88, 22.141], [4.152, 7.017, 20.037], [7.563, 7.478, 19.878], [2.337, 9.539, 23.234], [0.587, 6.874, 22.139], [10.401, 1.695, 15.641], [4.047, 5.485, 16.172], [2.342, 8.286, 21.649], [7.576, 2.998, 23.614], [4.09, 8.248, 23.607], [9.334, 5.764, 21.859], [2.341, 8.01, 19.555], [4.083, 1.628, 22.134], [9.413, 8.27, 19.403], [0.804, 9.323, 19.531], [9.183, 7.504, 17.548], [0.474, 1.802, 20.067], [0.592, 8.245, 23.606], [9.933, 2.233, 17.627], [2.335, 5.759, 21.849], [9.334, 9.543, 23.239], [2.246, 6.435, 18.28], [9.057, 9.947, 18.422], [0.584, 10.686, 23.664], [7.635, 6.046, 17.702], [4.281, 0.554, 18.05], [6.128, 4.802, 18.501], [2.331, 0.511, 21.845], [0.582, 1.627, 22.138], [2.332, 4.29, 23.241], [3.966, 10.694, 16.183], [5.836, 8.289, 21.649], [3.195, 3.73, 14.133], [6.002, 8.03, 13.103], [5.768, 7.256, 17.768], [7.464, 7.834, 13.552], [5.447, 2.162, 17.78], [9.999, 5.952, 14.395], [1.827, 1.681, 15.194], [8.993, 3.329, 13.04], [9.692, 3.059, 14.472], [4.608, 8.194, 15.272], [7.006, 2.692, 15.683], [5.994, 10.119, 18.734], [1.073, 5.717, 19.047], [2.686, 0.393, 15.308], [9.754, 4.402, 12.227], [10.422, 8.714, 14.632]]}, "run_times": ["melt and quench of 2 cells with the learned potential PET-MAD, 64 runs (160 atoms): 2,158 to 6,108 s each on 4 vCPUs (AMD EPYC, Intel Xeon).", "r²SCAN relaxation, 128 runs (160 atoms): 242 to 1,417 s each on 16 vCPUs (AMD EPYC, Intel Xeon).", "HSE06 single point, 4 runs (160 atoms): 644 to 973 s each on 16 vCPUs (AMD EPYC, Intel Xeon)."]}